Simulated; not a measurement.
{"material": "amorphous SiO₂/largely crystalline HfO₂ with an oxide layer of 50% Nb and 50% W", "family": "dipole layers between amorphous silica and largely crystalline hafnia", "design": {"dopant": "W", "codopant": "Nb", "share": 50}, "added_cations_1e14_per_cm2": {"Nb": 3.63, "W": 3.63}, "method": "Learned potentials made this structure. NEP89 quenched the two films, and PET-MAD relaxed them, and then, with every mass set to 25 u, melted the middle of the stack at 5000 K, held it at 3200 K for 4.5 ps, cooled it to 1400 K in 9 ps and then to 100 K, and relaxed it. r²SCAN at 500 eV (PAW, Γ point, dipole correction) then relaxed it for up to 12 steps, towards 0.12 eV/Å. Atoms tagged 0 stayed where the potentials put them, and those tagged 2 moved as one body. The undoped stacks' and crystalline oxides' values were calculated beforehand in the DFT code, with the same PAW files. A threshold shift is the vacuum step of a blank, which is the same stack with a layer of HfO₂, less this stack's.", "check_against_measurements": "This method missed its check: for six elements, differences between mean shifts were 0.32 V off, where 0.25 was allowed and predicting no change gives 0.44. That supports a large change's direction, and not its size. The other quantities are unchecked. No measured shift was compared for Nb. No measured shift was compared for W.", "limits": "There is no silicon channel, gate metal or fixed charge, and the layer was put at the interface by hand. The potentials have no explicit long-range electrostatics. PET-MAD's energies favour large dipoles more than r²SCAN's do, so it probably exaggerates differences between layers. The slab's free faces can set its gap. The melt's height is fixed by an assumed volume for each oxide, which the added thickness mostly repeats.", "note": "This is one small glass. Its step scatters from glass to glass by 0.6 to 1.2 V, depending on the layer, so only the mean of many is a prediction. A state's shares are as the DFT code divides it among the atoms, and another division would give other shares.", "zero_of_the_shifts": "The blank only adds HfO₂ to HfO₂, which should shift nothing, yet its vacuum step lies 0.26 ± 0.05 V from that of the stack with no layer, for an unknown cause. So the zero of these shifts is unsure by about that much, and those from the blank were mostly more negative than the measured ones. This layer's mean shift is negative from the blank and positive from the stack with no layer, so the calculation doesn't show which way it moves a threshold.", "threshold_shift_of_all_cells_V": {"mean": -0.251, "standard_error": 0.067, "cells": 125, "mean_from_the_stack_with_no_layer": 0.015}, "left_out_of_the_mean_because": "the gap was under 0.2 eV", "r2SCAN": {"vacuum_step_hafnia_less_silica_eV": -3.315, "slab_gap_eV": 0.06, "highest_filled_state_shares": {"O": 0.93, "Si": 0.07, "Hf": 0.0, "Nb": 0.0, "W": 0.0}, "lowest_empty_state_shares": {"O": 0.34, "Si": 0.0, "Hf": 0.01, "Nb": 0.4, "W": 0.25}, "threshold_shift_V": 2.02, "largest_force_left_eV_per_angstrom": 0.281, "dopants": {"Nb": {"effective_coordination_number": 4.81, "oxygen_bond_angstrom": 1.925, "share_of_its_oxygens_on_Si": 0.11, "share_of_its_oxygens_on_Hf": 0.33}, "W": {"effective_coordination_number": 4.24, "oxygen_bond_angstrom": 1.826, "share_of_its_oxygens_on_Si": 0.06, "share_of_its_oxygens_on_Hf": 0.39}}, "Si_O_Si_bridges": 46, "oxygens_on_one_Si": 4, "O_O_bonds": 0}, "structure_from_the_learned_potentials": {"cell_angstrom": [10.5, 10.5, 30.0], "elements": "O O Si O O O O Si O O O Si O O O Si O Si Si O O O O O O O Si O Si Si O O O Si O O Si O Si O Si O O O O Si O O Si O Si O O O O Si O O Si O O Si Si O O Si Si O Si Si O O O O Hf O O O O O O O O O Hf Hf O Hf Hf O O Hf O Hf O O O Hf O Hf Hf O O O O O O Hf Hf O O O Hf Hf O O Hf O Hf O O Hf O O O Hf O O O O Hf Hf O Hf O O O Hf O O O O Hf Hf O Nb Nb O W O O O O O O W O O O O O O O O Nb O O O O Nb W W O O", "tags": "100010011000011001001011001001101010111110011001111100111000010011110011221211122212221211122112112121212221221112121211222212211112221121112121111111111111111111111111111111", "positions_angstrom": [[6.345, 9.026, 9.81], [10.329, 9.98, 5.344], [3.38, 1.358, 6.047], [6.757, 5.049, 8.241], [0.556, 9.477, 9.96], [6.169, 8.656, 5.544], [4.841, 9.188, 7.726], [3.348, 8.946, 11.837], [5.635, 5.626, 13.175], [3.032, 5.545, 5.119], [8.821, 7.913, 5.42], [7.364, 7.682, 6.087], [7.902, 3.769, 6.272], [8.248, 7.369, 10.246], [3.26, 2.024, 10.386], [0.332, 0.782, 6.162], [10.494, 8.426, 7.452], [4.225, 2.087, 9.035], [10.331, 9.633, 8.542], [9.469, 2.91, 8.268], [9.043, 4.32, 10.383], [4.723, 3.605, 8.868], [4.34, 6.27, 8.514], [5.285, 0.865, 9.304], [10.488, 4.592, 6.564], [1.016, 7.548, 5.153], [10.171, 3.562, 9.526], [3.54, 8.05, 5.781], [9.413, 3.357, 6.708], [5.636, 7.223, 13.132], [9.521, 3.014, 12.585], [0.295, 0.471, 7.766], [0.234, 2.316, 10.383], [10.304, 8.426, 5.822], [4.385, 7.788, 12.284], [1.853, 0.997, 5.727], [0.37, 9.375, 11.566], [8.756, 5.802, 12.402], [3.256, 2.658, 11.869], [7.026, 3.736, 12.128], [0.267, 2.059, 11.97], [9.912, 2.078, 5.84], [6.963, 6.157, 5.784], [5.834, 5.43, 10.557], [0.836, 4.592, 9.05], [3.625, 4.202, 5.885], [1.872, 6.428, 7.284], [1.765, 8.599, 11.924], [7.699, 8.448, 9.149], [3.817, 9.467, 10.372], [5.315, 5.158, 9.018], [0.212, 0.421, 12.197], [3.558, 1.579, 7.654], [3.666, 2.724, 5.196], [4.027, 1.911, 13.114], [5.016, 9.748, 9.253], [3.34, 9.976, 13.143], [4.324, 0.111, 5.58], [2.386, 6.914, 5.801], [5.187, 4.408, 6.252], [7.48, 7.823, 7.687], [8.45, 7.332, 11.856], [4.714, 9.126, 6.125], [2.556, 3.998, 7.108], [9.648, 8.434, 12.12], [8.575, 4.232, 11.916], [5.652, 4.621, 11.915], [1.722, 2.653, 12.451], [6.7, 4.818, 6.63], [1.29, 4.928, 7.52], [4.363, 2.2, 15.751], [8.75, 9.673, 8.958], [6.421, 5.699, 24.817], [1.171, 8.453, 23.056], [3.179, 3.622, 19.184], [1.163, 5.725, 22.865], [1.979, 0.947, 15.564], [1.222, 7.084, 18.83], [9.62, 8.702, 17.358], [4.675, 8.455, 23.044], [4.674, 0.48, 22.859], [6.421, 0.449, 24.812], [8.21, 4.739, 19.1], [2.919, 5.7, 24.811], [9.924, 9.573, 23.354], [8.169, 1.736, 24.449], [9.892, 9.816, 21.094], [8.17, 6.985, 24.446], [1.16, 0.625, 20.615], [4.958, 2.322, 18.6], [4.884, 4.66, 19.422], [4.671, 1.738, 24.443], [4.67, 3.203, 23.054], [4.57, 0.754, 20.741], [6.606, 4.572, 21.236], [9.921, 8.137, 24.881], [1.132, 4.202, 16.348], [8.161, 0.717, 20.759], [6.419, 8.14, 24.868], [4.653, 6.051, 20.826], [4.671, 6.99, 24.438], [0.006, 2.322, 14.92], [6.419, 2.89, 24.878], [6.264, 1.858, 20.93], [1.167, 3.2, 23.053], [9.918, 5.696, 24.817], [8.177, 8.45, 23.056], [9.943, 8.512, 19.402], [9.916, 4.32, 23.346], [9.918, 2.888, 24.874], [6.431, 7.082, 21.162], [3.015, 5.294, 17.845], [8.217, 6.022, 20.811], [2.917, 4.321, 23.346], [2.682, 2.606, 17.511], [2.924, 8.139, 24.868], [3.031, 8.558, 19.41], [9.924, 0.447, 24.825], [9.864, 3.206, 19.503], [2.818, 7.153, 20.885], [2.918, 2.889, 24.873], [2.924, 9.572, 23.343], [8.176, 0.474, 22.868], [4.672, 5.725, 22.861], [9.862, 4.552, 21.164], [1.169, 1.736, 24.445], [2.925, 0.448, 24.81], [9.844, 5.96, 17.301], [4.633, 9.899, 19.328], [6.489, 9.869, 21.22], [6.499, 3.382, 19.592], [6.421, 4.321, 23.348], [8.167, 3.196, 23.054], [1.168, 6.987, 24.445], [10.014, 1.833, 20.98], [10.068, 7.077, 20.886], [8.168, 5.724, 22.864], [1.19, 5.855, 20.717], [2.935, 4.603, 21.134], [2.892, 9.872, 21.184], [1.166, 0.478, 22.864], [8.388, 4.498, 15.401], [6.427, 9.572, 23.343], [6.403, 8.524, 19.695], [0.57, 1.708, 18.635], [8.163, 9.744, 17.009], [3.479, 0.775, 14.478], [9.526, 3.207, 17.292], [5.362, 8.678, 16.123], [4.163, 3.986, 11.848], [3.906, 8.436, 17.1], [6.471, 0.645, 17.33], [6.734, 3.693, 17.382], [1.244, 9.645, 19.227], [1.102, 4.371, 19.239], [8.229, 5.181, 17.096], [4.826, 10.232, 15.364], [7.081, 6.402, 16.819], [8.184, 9.934, 19.143], [4.74, 7.394, 19.327], [1.743, 6.907, 15.973], [5.26, 7.53, 14.724], [2.872, 1.877, 20.393], [7.252, 9.188, 15.486], [8.866, 2.572, 15.593], [8.125, 2.157, 19.326], [8.138, 7.438, 19.364], [7.076, 7.794, 12.65], [6.963, 2.169, 15.248], [1.077, 2.288, 16.797], [1.404, 5.828, 17.232], [5.832, 2.162, 16.744], [9.012, 0.814, 16.433], [6.445, 8.667, 17.651]]}, "structure_after_r2SCAN": {"cell_angstrom": [10.5, 10.5, 30.0], "elements": "O O Si O O O O Si O O O Si O O O Si O Si Si O O O O O O O Si O Si Si O O O Si O O Si O Si O Si O O O O Si O O Si O Si O O O O Si O O Si O O Si Si O O Si Si O Si Si O O O O Hf O O O O O O O O O Hf Hf O Hf Hf O O Hf O Hf O O O Hf O Hf Hf O O O O O O Hf Hf O O O Hf Hf O O Hf O Hf O O Hf O O O Hf O O O O Hf Hf O Hf O O O Hf O O O O Hf Hf O Nb Nb O W O O O O O O W O O O O O O O O Nb O O O O Nb W W O O", "tags": "100010011000011001001011001001101010111110011001111100111000010011110011221211122212221211122112112121212221221112121211222212211112221121112121111111111111111111111111111111", "positions_angstrom": [[6.424, 8.982, 9.819], [10.329, 9.98, 5.344], [3.38, 1.358, 6.047], [6.757, 5.049, 8.241], [0.647, 9.49, 9.929], [6.169, 8.656, 5.544], [4.841, 9.188, 7.726], [3.56, 8.897, 11.87], [5.845, 5.625, 13.218], [3.032, 5.545, 5.119], [8.821, 7.913, 5.42], [7.364, 7.682, 6.087], [7.902, 3.769, 6.272], [8.437, 7.334, 10.174], [3.405, 1.973, 10.351], [0.332, 0.782, 6.162], [10.494, 8.426, 7.452], [4.325, 2.065, 8.978], [10.331, 9.633, 8.542], [9.469, 2.91, 8.268], [9.13, 4.174, 10.483], [4.723, 3.605, 8.868], [4.352, 6.291, 8.827], [5.396, 0.843, 9.226], [10.488, 4.592, 6.564], [1.016, 7.548, 5.153], [10.22, 3.507, 9.514], [3.54, 8.05, 5.781], [9.413, 3.357, 6.708], [5.921, 7.214, 13.115], [9.825, 3.005, 12.767], [0.295, 0.471, 7.766], [0.268, 2.234, 10.351], [10.304, 8.426, 5.822], [4.601, 7.758, 12.376], [1.853, 0.997, 5.727], [0.58, 9.368, 11.532], [9.01, 5.808, 12.385], [3.443, 2.693, 11.77], [7.25, 3.71, 12.329], [0.516, 2.035, 11.91], [9.912, 2.078, 5.84], [6.963, 6.157, 5.784], [6.119, 5.287, 10.585], [0.852, 4.567, 9.055], [3.625, 4.202, 5.885], [1.872, 6.428, 7.284], [1.967, 8.61, 11.924], [7.767, 8.416, 9.14], [3.984, 9.477, 10.43], [5.359, 5.156, 9.094], [0.476, 0.42, 12.207], [3.558, 1.579, 7.654], [3.666, 2.724, 5.196], [4.204, 1.872, 12.982], [5.115, 9.724, 9.236], [3.624, 9.893, 13.21], [4.324, 0.111, 5.58], [2.386, 6.914, 5.801], [5.187, 4.408, 6.252], [7.48, 7.823, 7.687], [8.687, 7.317, 11.772], [4.714, 9.126, 6.125], [2.556, 3.998, 7.108], [9.864, 8.42, 12.08], [8.767, 4.222, 12.028], [5.883, 4.588, 11.974], [1.906, 2.792, 12.255], [6.7, 4.818, 6.63], [1.29, 4.928, 7.52], [5.359, 2.228, 15.436], [8.776, 9.682, 8.991], [7.606, 5.998, 24.455], [2.355, 8.752, 22.694], [4.328, 3.925, 18.836], [2.347, 6.024, 22.503], [2.918, 0.967, 15.704], [2.265, 7.361, 18.466], [10.722, 8.964, 16.952], [5.859, 8.754, 22.682], [5.858, 0.778, 22.498], [7.606, 0.748, 24.45], [9.373, 4.985, 18.757], [4.103, 5.999, 24.449], [11.108, 9.872, 22.992], [9.354, 2.035, 24.087], [11.044, 10.103, 20.704], [9.354, 7.284, 24.084], [2.316, 0.917, 20.261], [6.09, 2.543, 18.328], [6.05, 4.943, 19.073], [5.855, 2.036, 24.081], [5.854, 3.502, 22.692], [5.73, 1.1, 20.377], [7.797, 4.848, 20.876], [11.105, 8.436, 24.519], [2.284, 4.503, 15.979], [9.327, 0.977, 20.39], [7.603, 8.439, 24.506], [5.791, 6.355, 20.449], [5.855, 7.288, 24.076], [1.206, 2.488, 14.667], [7.603, 3.189, 24.516], [7.448, 2.143, 20.609], [2.351, 3.499, 22.691], [11.102, 5.994, 24.455], [9.361, 8.748, 22.694], [11.115, 8.772, 19.009], [11.1, 4.618, 22.984], [11.102, 3.187, 24.512], [7.584, 7.364, 20.799], [4.121, 5.654, 17.566], [9.371, 6.304, 20.45], [4.102, 4.62, 22.984], [3.799, 2.962, 17.186], [4.109, 8.438, 24.506], [4.227, 8.913, 19.021], [11.109, 0.746, 24.464], [11.001, 3.486, 19.192], [3.958, 7.459, 20.474], [4.103, 3.188, 24.512], [4.108, 9.871, 22.981], [9.361, 0.773, 22.506], [5.856, 6.024, 22.499], [11.024, 4.852, 20.819], [2.354, 2.035, 24.084], [4.11, 0.747, 24.448], [10.965, 6.154, 16.935], [5.857, 10.199, 19.036], [7.706, 10.142, 20.879], [7.652, 3.643, 19.231], [7.605, 4.62, 22.986], [9.352, 3.495, 22.692], [2.352, 7.286, 24.083], [11.17, 2.131, 20.676], [11.22, 7.381, 20.549], [9.353, 6.023, 22.503], [2.339, 6.167, 20.341], [4.093, 4.919, 20.782], [4.068, 10.189, 20.822], [2.351, 0.777, 22.503], [9.503, 4.678, 15.032], [7.612, 9.871, 22.981], [7.572, 8.807, 19.339], [1.717, 1.98, 18.368], [9.22, 9.929, 16.612], [4.193, 0.714, 14.364], [10.66, 3.383, 16.891], [6.398, 9.007, 15.79], [4.381, 3.982, 11.881], [4.953, 9.058, 16.862], [7.348, 0.743, 16.817], [7.85, 3.902, 17.066], [2.407, 9.929, 18.876], [2.233, 4.646, 18.899], [9.356, 5.343, 16.743], [5.901, 10.334, 14.64], [8.254, 6.592, 16.461], [9.288, 10.223, 18.724], [5.897, 7.692, 18.959], [2.89, 7.199, 15.612], [5.961, 7.6, 14.747], [4.007, 2.189, 20.064], [8.245, 9.327, 15.104], [9.979, 2.773, 15.088], [9.289, 2.418, 18.985], [9.309, 7.717, 19.012], [7.307, 7.778, 12.522], [7.965, 2.468, 14.929], [2.154, 2.594, 16.544], [2.515, 6.117, 16.859], [6.852, 2.363, 16.358], [9.923, 1.038, 15.965], [7.55, 8.845, 17.296]]}, "run_times": ["melt and quench of 2 cells with the learned potential PET-MAD, 64 runs (174 atoms): 2,181 to 5,642 s each on 4 vCPUs (AMD EPYC, Intel Xeon).", "r²SCAN relaxation, 128 runs (174 atoms): 111 to 949 s each on 16 vCPUs (AMD EPYC, Intel Xeon).", "HSE06 single point, 4 runs (174 atoms): 442 to 530 s each on 16 vCPUs (AMD EPYC)."]}